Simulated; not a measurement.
{"formula": "Co2Ru2Ir5", "space_group": "P-1", "property": "Bader charges", "method": {"name": "r²SCAN, with Bader's analysis of the density", "program": "our DFT code", "known_error": "In our tests on over 100 crystals, our DFT code's and VASP's mean charges of an element differed by 0.01 e in the median, and by about 0.3 e at most, in perchlorates, where our DFT code's match a calculation with all the electrons."}, "notes": ["A Bader charge is not an oxidation state: in a salt it's usually smaller, and in an alloy it also counts how the atoms share the space.", "Our own script averages the atoms' charges, and gives any maximum of the density on a bond between two like atoms of a non-metal or metalloid to those atoms.", "Electrons between the atoms, as in an electride, count as an atom's unless the density has a maximum there.", "The values leave out spin–orbit coupling.", "The remaining notes are on the crystal's structure and ground state.", "r²SCAN puts the magnetic metals Cr, Fe and Co too low in energy beside many of their compounds, so one that has been made can seem unstable, most of all where that element is among its competing phases.", "r²SCAN can give a metal moments that are too large, or that the real one lacks, and can choose the wrong order."], "structure": {"cell": {"a": 4.608, "b": 4.607, "c": 7.055, "alpha": 71.17, "beta": 71.26, "gamma": 60.05}, "sites": [["Co", "2i", 0.2182, 0.5561, 0.3341], ["Ru", "2i", 0.3349, 0.3345, 0.0018], ["Ir", "1a", 0, 0, 0], ["Ir", "2i", 0.1094, 0.7739, 0.6684], ["Ir", "2i", 0.4433, 0.1121, 0.6672]], "relaxed_in": "r²SCAN", "starting_structure": "a calculated one from the Alexandria database"}, "values": {"mean_charges_e": {"Co": 0.45, "Ru": 0.2, "Ir": -0.26}, "mean_basin_volumes_Å3": {"Co": 9.7, "Ru": 12.9, "Ir": 15.1}}, "ground_state": {"method": "r²SCAN", "program": "our DFT code", "energy_above_hull_meV_per_atom": 79, "magnetic_order": "antiferromagnetic"}, "run_times": {"this_property": ["Our DFT code, r²SCAN single point with Bader charges (18 atoms, 396 k-points, spin-polarised): 2.7 min on 16 vCPUs (Intel Xeon)."]}}